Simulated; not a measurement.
{"title": "On bare amorphous Al₂O₃, one Al atom takes 3 Cl and then 2 PMe₃", "sort": "ligand addition", "process": "A model of a step in thermal atomic layer etching. Materials and reagents are varied systematically, so this pair needn't be a known or workable etch.", "surface": "bare amorphous Al₂O₃. The reacting atom is one of the top Al atoms, chosen for its low coordination. It starts with 3 O as neighbours.", "notation": "Each energy is that of its equation's right side less the left, so it's negative where energy is released. What isn't in square brackets is a gas. PMe₃ is trimethylphosphine.", "series": [{"series": "On oxides, a metal atom takes 3 Cl and then 2 PMe₃", "what_changes": "the surface", "here": "bare amorphous Al₂O₃"}, {"series": "On bare amorphous Al₂O₃, one Al atom takes 3 Cl and then 2 of a neutral base", "what_changes": "the ligand", "here": "PMe₃"}, {"series": "On bare amorphous Al₂O₃, one Al atom takes 3 Cl and then one PMe₃ after another", "what_changes": "their number", "here": 2}], "method": {"slab": "The slab was cut from a glass that the learned potential PET-MAD-S 1.6 quenched from the melt, and that r²SCAN+rVV10 relaxed to zero stress. Its lower part is held, and carries three split water molecules. That potential placed the water, and annealed the slab, and r²SCAN+rVV10 then chose among several forms. For this record DFT relaxed all but the 52 held atoms of the slab's 99 (Al₃₆H₆O₅₇), in a periodic cell of 10.36 by 10.70 Å at 90° (1.11 nm²) that is 30 Å high.", "dft": "Plane-wave PAW DFT in our DFT code, with a cutoff of 570 eV (around which the plane waves fade out), the Γ point alone, Gaussian smearing of 0.02 eV and a dipole correction. Each gas is one molecule in a box, at the same cutoff. Structures were converged on r²SCAN+rVV10's own forces, to 0.03 eV/Å unless a doubt says otherwise, by our optimiser, in which a learned potential only chooses the next point. Each energy is then a single point with a search for lower electronic states, magnetic ones included. The values in HSE06-D3(BJ), rev-vdW-DF2, RPBE and ωB97M-V are such single points on r²SCAN+rVV10's structures, and not those methods' own minima or saddles. RPBE has no dispersion term, so can put a state that dispersion binds, as it does a large adsorbed molecule, far too high.", "search": "Each changed surface was searched with the potential PET-MAD-S 1.6, learned from r²SCAN without spin, with D3(BJ) added, in 624 to 768 relaxations from random starts, short hot dynamics, ligands placed anew, hops of anions and hops of protons. Only forms in which every ligand is whole and bonded to the reacting atom, and no other metal atom has moved by over 1.6 Å, were counted. Those counts include a deeper search, from new starts and with more moves of anions, for the surface with 3 Cl and 1 PMe₃ on its Al atom and 3 H on its O atoms, the surface with 3 Cl and 2 PMe₃ on its Al atom and 3 H on its O atoms and the surface without its Al atom and with 3 H in its place. Some of its starts had the Cl and OH where other ligands' searches had put them. The vacancy was also searched without the limit on moves, which gained 0.1 eV at most. More starts were then made from these states' forms and their relatives' (with other ligands, or more or fewer, on this slab or a like one), and most were first relaxed and ranked with a second learned potential. Such a start led DFT to the given form of [the surface with 3 Cl and 1 PMe₃ on its Al atom and 3 H on its O atoms]. This record's counts and times leave out that ranking, and the starts that weren't kept. Molecules' shapes and spins were searched with the learned potential OrbMol-v2. DFT relaxed the lowest one or few of each, and its own lowest is given. A lower form may exist."}, "known_errors": ["This sort of step hasn't been checked against measurements on surfaces.", "A search with twice the effort and another seed led DFT to a form of one of the changed surfaces over 0.1 eV lower in 11 of 46 repeated cases (by up to 1.33 eV). Those repeats were made without any deeper search. On halides, slabs with 1.5 to 2.1 times the atoms changed 12 cases' energies by 0.076 eV on average (2.1% of their mean size), and by at most 0.22. VASP, on the same structures and where it found the same total moments, changed 26 cases' energies by 0.035 eV on average (1.3% of their mean size), and by at most 0.18. A finer k-mesh changed 24 cases' energies by 0.007 eV on average (0.2% of their mean size), and by at most 0.08.", "With two or more ligands on the atom, one search alone can miss a far lower form. ", "Molecules and crystals passed our check of the changes between like cases, against measured or tabulated enthalpies, which include the vibrations that these energies lack. r²SCAN+rVV10's mean errors, with their shares of the enthalpies' mean size, were 0.17 eV (5%) for 19 sublimations of halides, 0.10 eV (9%) for 13 gaseous dimers and adducts, 0.31 eV (33%) for 9 gas reactions that each exchange two to four F for Cl (half of it from InF₃ alone) and 0.33 eV (35%) for 4 reactions that form gaseous acetylacetonates. In the first two groups its values mostly lie above the enthalpies. On r²SCAN+rVV10's structures the four shares were 4, 8, 50 and 52% in HSE06-D3(BJ); 11, 10, 39 and 46% in rev-vdW-DF2; 43, 42, 41 and 53% in RPBE; 4, 5, 35 and 24% in ωB97M-V.", "Energies are electronic ones, extrapolated to no smearing, with no zero-point, thermal or entropy terms and no spin–orbit coupling. They hold for this slab and coverage, and the slab's size wasn't varied for this case.", "These are differences between minima. No barrier was calculated, nor any decomposition of the ligands, and each gas is the one written molecule, though some would condense or form larger ones."], "doubts": ["This is one patch of 1.1 nm² of one glass, whose sites differ from each other and from other patches'.", "Some of these results are doubtful; see the notes after them."], "values": [{"quantity": "energy to take up the last ligand", "definition": "[the surface with 3 Cl and 1 PMe₃ on its Al atom and 3 H on its O atoms] + PMe₃ → [the surface with 3 Cl and 2 PMe₃ on its Al atom and 3 H on its O atoms]", "eV": {"r²SCAN+rVV10": -0.15, "HSE06-D3(BJ)": -0.28, "rev-vdW-DF2": -0.22, "ωB97M-V": -0.18}}, {"quantity": "energy for the atom to leave with its ligands", "definition": "[the surface with 3 Cl and 2 PMe₃ on its Al atom and 3 H on its O atoms] → [the surface without its Al atom and with 3 H in its place] + AlCl₃(PMe₃)₂", "eV": {"r²SCAN+rVV10": 1.97, "HSE06-D3(BJ)": 2.17, "rev-vdW-DF2": 1.85, "RPBE": -0.26, "ωB97M-V": 2.23}, "agreement": "The 4 methods with dispersion agree on the sign, and span 0.38 eV, or 19% of r²SCAN+rVV10's value. RPBE, without dispersion, has the opposite sign to r²SCAN+rVV10."}, {"quantity": "energy of the whole removal from this site", "definition": "[the starting surface] + 3 HCl + 2 PMe₃ → [the surface without its Al atom and with 3 H in its place] + AlCl₃(PMe₃)₂", "eV": {"r²SCAN+rVV10": -4.63, "HSE06-D3(BJ)": -4.64, "rev-vdW-DF2": -4.18, "RPBE": -3.33, "ωB97M-V": -4.31}, "agreement": "The 4 methods with dispersion agree on the sign, and span 0.46 eV, or 10% of r²SCAN+rVV10's value. RPBE, without dispersion, has the same sign as r²SCAN+rVV10."}], "notes": ["In the search for the surface with 3 Cl and 1 PMe₃ on its Al atom and 3 H on its O atoms, the learned potential met a form 0.21 eV below the given one, in which a ligand was no longer bonded to the reacting atom, and which DFT didn't calculate. That form was passed over, so the state may be metastable.", "With 3 Cl and 1 PMe₃, 1 proton lies under the surface, and no way there was calculated. So that state's energy isn't that of binding on top.", "With 3 Cl and 1 PMe₃, 1 of the surface's own O has changed site. That state's energy includes this, on which the methods can differ much.", "With 3 Cl and 1 PMe₃, the Al atom has moved 2.4 Å from its site, and is already partly removed.", "In the search for the surface with 3 Cl and 2 PMe₃ on its Al atom and 3 H on its O atoms, the learned potential met a form 0.42 eV below its own lowest, in which a ligand was no longer bonded to the reacting atom, and which DFT didn't calculate. That form was passed over, so the state may be metastable.", "With 3 Cl and 2 PMe₃, 1 proton lies under the surface, and no way there was calculated. So that state's energy isn't that of binding on top.", "With 3 Cl and 2 PMe₃, 1 of the surface's own O has changed site. That state's energy includes this, on which the methods can differ much.", "With 3 Cl and 2 PMe₃, the Al atom has moved 3.7 Å from its site, and is already partly removed.", "Around the vacancy, 1 of the surface's own O has changed site. That state's energy includes this, on which the methods can differ much."], "states": {"about": "All of these are r²SCAN+rVV10's, unless a key names another method. An atom's number is its place in the cell, and a bonded neighbour is any atom within about 1.3 times the sum of the covalent radii. A slab's gap and edges are those of the whole thin slab at its k-points, surface states and underside included, so they aren't the material's own. Where a molecule has no bound empty level, its LUMO is a state of its box. The dipole is the whole cell's, and is positive where its positive end is on top. Numbers differ from state to state. Positions are those of the reacting atom, its ligands and their bonded neighbours, or of the atoms around a vacancy, with the vacuum along +z.", "each": [{"state": "the starting surface", "formula": "Al₃₆H₆O₅₇", "bonded_neighbours_Å": {"Al88": "O71 1.67, O82 1.67, O61 1.76"}, "bonds_that_tie_it_to_the_surface_Å": {"Al88": [1.67, 1.67, 1.76]}, "bader_charges_e": {"Al88": 2.54}, "gap_eV": {"r²SCAN+rVV10": 4.33, "HSE06-D3(BJ)": 5.39}, "band_edges_from_the_vacuum_eV": {"r²SCAN+rVV10": {"highest_filled": -7.2, "lowest_empty": -2.87}, "HSE06-D3(BJ)": {"highest_filled": -8.03, "lowest_empty": -2.64}}, "dipole_e_Å": -0.65, "positions_Å": "O61 0.70 5.59 14.79; O71 -1.60 6.80 16.09; O82 1.18 8.15 15.52; Al88 -0.02 6.99 15.59"}, {"state": "the surface with 3 Cl and 1 PMe₃ on its Al atom and 3 H on its O atoms", "formula": "Al₃₆PC₃H₁₈O₅₇Cl₃", "other_starts_relaxed_by_dft_lie_higher_by_eV": [0.12, 0.18, 0.2, 0.39, 0.53, 0.64, 0.93, 0.98, 1.1, 1.24], "bonded_neighbours_Å": {"Al88": "O61 1.84, O90 1.86, Cl105 2.26, Cl104 2.45, Cl103 2.47, P106 2.49", "H100": "O69 0.97", "H101": "O67 0.98", "H102": "O82 0.96"}, "bonds_that_tie_it_to_the_surface_Å": {"Al88": [1.84, 1.86]}, "ligands'_bonds_to_metal_atoms_Å": ["Cl: Cl103–Al75 2.30, Cl103–Al88 2.47", "Cl: Cl104–Al88 2.45, Cl104–Al89 2.38", "Cl: Cl105–Al88 2.26", "PMe₃: P106–Al88 2.49"], "rise_from_its_starting_place_Å": 1.1, "bader_charges_e": {"Al88": 2.51, "Cl103": -0.85, "Cl104": -0.84, "Cl105": -0.83, "P106": 1.57, "sum over the ligands": -2.47}, "gap_eV": {"r²SCAN+rVV10": 4.58, "HSE06-D3(BJ)": 5.41}, "dipole_e_Å": 0.19}, {"state": "the surface with 3 Cl and 2 PMe₃ on its Al atom and 3 H on its O atoms", "formula": "Al₃₆P₂C₆H₂₇O₅₇Cl₃", "other_starts_relaxed_by_dft_lie_higher_by_eV": [0.34, 0.77, 0.94], "bonded_neighbours_Å": {"Al88": "O81 1.87, Cl117 2.32, Cl118 2.37, Cl100 2.54, P119 2.46, P103 2.53", "H101": "O76 0.96", "H102": "O61 0.96", "H116": "O82 0.99"}, "bonds_that_tie_it_to_the_surface_Å": {"Al88": [1.87]}, "ligands'_bonds_to_metal_atoms_Å": ["Cl: Cl100–Al75 2.29, Cl100–Al88 2.54", "PMe₃: P103–Al88 2.53", "Cl: Cl117–Al88 2.32", "Cl: Cl118–Al88 2.37, Cl118–Al89 2.29", "PMe₃: P119–Al88 2.46"], "rise_from_its_starting_place_Å": 2.13, "bader_charges_e": {"Al88": 2.45, "Cl100": -0.84, "P103": 1.54, "Cl117": -0.82, "Cl118": -0.85, "P119": 1.55, "sum over the ligands": -2.43}, "gap_eV": {"r²SCAN+rVV10": 4.56, "HSE06-D3(BJ)": 5.35}, "band_edges_from_the_vacuum_eV": {"r²SCAN+rVV10": {"highest_filled": -6.35, "lowest_empty": -1.78}, "HSE06-D3(BJ)": {"highest_filled": -6.91, "lowest_empty": -1.55}}, "dipole_e_Å": 0.01, "positions_Å": "O61 1.25 7.92 15.39; Al75 -1.32 2.28 15.56; O76 -5.94 3.24 12.44; O81 -1.74 4.09 15.89; O82 0.69 5.41 14.76; Al88 -1.59 4.46 17.72; Al89 -2.74 5.50 15.10; Cl100 -1.02 1.99 17.81; H101 -5.66 2.62 11.76; H102 0.69 8.68 15.57; P103 -3.88 3.69 18.48; C104 -4.95 2.50 17.62; C105 -4.98 5.11 18.76; C106 -3.74 2.87 20.10; H107 -5.76 2.20 18.29; H108 -4.37 1.63 17.32; H109 -5.39 2.96 16.73; H110 -5.88 4.79 19.30; H111 -4.46 5.87 19.34; H112 -5.28 5.53 17.80; H113 -3.16 1.95 19.98; H114 -3.25 3.51 20.82; H115 -4.75 2.61 20.45; H116 0.46 6.35 14.95; Cl117 -1.68 5.36 19.86; Cl118 -2.00 6.66 16.94; P119 0.81 4.55 18.21; C120 1.19 3.96 19.90; C121 1.91 3.49 17.24; C122 1.52 6.22 18.20; H123 0.69 3.00 20.07; H124 0.84 4.67 20.64; H125 2.27 3.82 19.99; H126 2.93 3.89 17.23; H127 1.91 2.49 17.68; H128 1.57 3.41 16.21; H129 1.45 6.67 17.20; H130 2.56 6.21 18.52; H131 0.93 6.84 18.88"}, {"state": "PMe₃", "formula": "PC₃H₉", "bader_charges_e": {"P1": 1.6}}, {"state": "the surface without its Al atom and with 3 H in its place", "formula": "Al₃₅H₉O₅₇", "other_starts_relaxed_by_dft_lie_higher_by_eV": [0.63, 0.64, 0.72, 0.78, 0.79], "bonded_neighbours_Å": {"H99": "O71 0.96", "H100": "O82 1.01", "H101": "O61 0.96", "O61": "H101 0.96, Al73 1.76", "O82": "H100 1.01, Al80 1.75, Al54 1.78", "Al54": "O79 1.78, O82 1.78, O56 1.88, O42 1.93, O89 1.96", "Al80": "O69 1.67, O82 1.75, O46 1.79, O76 1.82", "Al73": "O85 1.70, O61 1.76, O57 1.81, O76 1.83", "Al88": "O89 1.73, O56 1.75, O81 1.78, O78 1.82", "Al75": "O89 1.80, O71 1.81, O77 1.82, O79 1.85, O67 1.91", "Al63": "O48 1.81, O79 1.82, O66 1.86, O52 1.86, O77 1.94"}, "gap_eV": {"r²SCAN+rVV10": 4.41, "HSE06-D3(BJ)": 5.43}, "dipole_e_Å": -0.17, "positions_Å": "Al54 9.90 4.70 13.91; O61 11.55 8.04 15.50; Al63 10.73 1.31 13.69; O71 7.02 2.21 15.61; Al73 13.11 8.31 14.74; Al75 8.63 2.67 14.93; Al80 12.75 5.33 14.39; O82 11.09 5.69 14.79; Al88 7.49 5.47 14.79; H99 6.67 2.26 16.50; H100 10.97 6.64 15.09; H101 11.05 8.84 15.70"}, {"state": "AlCl₃(PMe₃)₂", "formula": "AlP₂C₆H₁₈Cl₃", "bonded_neighbours_Å": {"Al1": "Cl2 2.20, Cl3 2.20, Cl4 2.20, P5 2.46, P18 2.46"}, "bader_charges_e": {"Al1": 2.44, "Cl2": -0.84, "Cl3": -0.84, "Cl4": -0.84, "P5": 1.58, "P18": 1.58}, "homo_lumo_gap_eV": {"r²SCAN+rVV10": 5.82, "HSE06-D3(BJ)": 6.06}, "positions_Å": "Al1 8.36 10.52 9.90; Cl2 9.32 9.19 8.43; Cl3 6.18 10.47 10.16; Cl4 9.58 11.89 11.11; P5 8.12 12.25 8.18; C6 7.11 11.74 6.76; C7 7.32 13.77 8.78; C8 9.69 12.80 7.46; H9 6.12 11.46 7.11; H10 7.57 10.86 6.30; H11 7.03 12.54 6.02; H12 7.23 14.51 7.98; H13 6.33 13.53 9.16; H14 7.92 14.18 9.59; H15 10.32 13.19 8.26; H16 9.53 13.57 6.71; H17 10.19 11.95 7.01; P18 8.61 8.78 11.62; C19 10.33 8.31 11.95; C20 7.95 9.26 13.25; C21 7.77 7.22 11.23; H22 10.88 9.19 12.27; H23 10.77 7.94 11.03; H24 10.39 7.54 12.72; H25 8.08 8.46 13.98; H26 8.46 10.16 13.59; H27 6.89 9.49 13.14; H28 6.71 7.42 11.08; H29 7.90 6.49 12.02; H30 8.17 6.83 10.29"}, {"state": "HCl", "formula": "HCl", "bonded_neighbours_Å": {"H1": "Cl2 1.28"}, "bader_charges_e": {"H1": 0.29, "Cl2": -0.29}}]}, "notes_on_the_results": {"doubts": ["In the surface with 3 Cl and 2 PMe₃ on its Al atom and 3 H on its O atoms the ligands come within 2.3 Å of their periodic images, so its energy is that of a crowded layer."]}, "run_times": ["r²SCAN+rVV10 relaxation in our DFT code, with the learned potential PET-MAD choosing the steps, 28 runs (99 to 131 atoms): 27 to 332 s each on 16 vCPUs (AMD EPYC, AMD EPYC 9755, Intel Xeon, Intel Xeon 6975P-C).", "r²SCAN+rVV10 single point in our DFT code, with a search for lower electronic states, 28 runs (99 to 131 atoms): 37 to 323 s each on 16 vCPUs (AMD EPYC, AMD EPYC 9755, Intel Xeon, Intel Xeon 6975P-C).", "search for low forms with the learned potential PET-MAD and D3(BJ), 24 runs (101 to 131 atoms): 808 to 4,331 s each on 16 vCPUs (AMD EPYC, Intel Xeon).", "search for low forms with the learned potential PET-MAD and D3(BJ), 2 runs (99 atoms): 2,168 to 2,262 s each on 32 vCPUs (AMD EPYC).", "rev-vdW-DF2 single point in our DFT code, with a search for lower electronic states, 5 runs (99 to 131 atoms): 28 to 135 s each on 16 vCPUs (AMD EPYC, AMD EPYC 9755, Intel Xeon).", "RPBE single point in our DFT code, with a search for lower electronic states, 5 runs (99 to 131 atoms): 36 to 96 s each on 16 vCPUs (AMD EPYC, AMD EPYC 9755, Intel Xeon, Intel Xeon 6975P-C).", "HSE06-D3(BJ) single point in our DFT code, with a search for lower electronic states (99 atoms): 18 s on one H200.", "ωB97M-V single point in our DFT code, with a search for lower electronic states (99 atoms): 24 s on one H200.", "HSE06-D3(BJ) single point in our DFT code, with a search for lower electronic states, 2 runs (118 to 131 atoms): 16 to 20 s each on one H100.", "ωB97M-V single point in our DFT code, with a search for lower electronic states, 2 runs (118 to 131 atoms): 28 to 32 s each on one H100.", "search for a molecule's low forms with the learned potential OrbMol-v2, 3 runs (2 to 30 atoms): 9 to 113 s each on 8 vCPUs (AMD EPYC).", "r²SCAN+rVV10 relaxation of a molecule in our DFT code, with the learned potential OrbMol-v2 choosing the steps, 3 runs (2 to 30 atoms): 13 to 101 s each on 16 vCPUs (AMD EPYC, Intel Xeon).", "r²SCAN+rVV10 single point of a molecule in our DFT code, with a search for lower electronic states, 2 runs (2 to 13 atoms): 37 to 38 s each on 8 vCPUs (AMD EPYC).", "rev-vdW-DF2 single point of a molecule in our DFT code, with a search for lower electronic states, 2 runs (2 to 13 atoms): 21 to 22 s each on 8 vCPUs (AMD EPYC).", "RPBE single point of a molecule in our DFT code, with a search for lower electronic states, 2 runs (2 to 13 atoms): 9 to 13 s each on 8 vCPUs (AMD EPYC).", "HSE06-D3(BJ) single point of a molecule in our DFT code, with a search for lower electronic states, 2 runs (2 to 13 atoms): 17 to 32 s each on 8 vCPUs (AMD EPYC).", "ωB97M-V single point of a molecule in our DFT code, with a search for lower electronic states, 2 runs (2 to 13 atoms): 60 to 83 s each on 8 vCPUs (AMD EPYC).", "HSE06-D3(BJ) single point in our DFT code, with a search for lower electronic states, 2 runs (101 atoms): 112 to 121 s each on 16 vCPUs (AMD EPYC).", "ωB97M-V single point in our DFT code, with a search for lower electronic states, 2 runs (101 atoms): 477 to 789 s each on 16 vCPUs (AMD EPYC, Intel Xeon).", "r²SCAN+rVV10 single point of a molecule in our DFT code, with a search for lower electronic states (30 atoms): 150 s on 16 vCPUs (Intel Xeon).", "rev-vdW-DF2 single point of a molecule in our DFT code, with a search for lower electronic states (30 atoms): 27 s on 16 vCPUs (AMD EPYC).", "RPBE single point of a molecule in our DFT code, with a search for lower electronic states (30 atoms): 27 s on 16 vCPUs (AMD EPYC).", "HSE06-D3(BJ) single point of a molecule in our DFT code, with a search for lower electronic states (30 atoms): 171 s on 16 vCPUs (Intel Xeon).", "a run of our DFT code that needed more memory (30 atoms): 313 s on 16 vCPUs (Intel Xeon).", "ωB97M-V single point of a molecule in our DFT code, with a search for lower electronic states (30 atoms): 296 s on 32 vCPUs (AMD EPYC 9755)."]}